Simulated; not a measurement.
{"formula": "FeAl2O4", "space_group": "Fd-3m", "property": "the elastic constants, and the bulk, shear and Young's moduli", "method": {"name": "small strains, starting from the crystal as relaxed in AM05", "program": "VASP 6.6.1", "run_in": "AM05", "as_run": ["VASP strained the relaxed crystal, in AM05."], "in_general": "The cell is strained slightly along each independent direction, its atoms are relaxed, and the elastic constants are read from the stresses, in the ground state's own method and magnetic order. The moduli are Hill's means for a dense polycrystal at 0 K. They say how a perfect crystal gives at first, and nothing of when it yields or breaks. Our DFT code, VASP or ABINIT gives the forces and stresses, and our own scripts fit the constants to them. Outside our DFT code they also relax the atoms, and they correct VASP's stress for its cutoff.", "caveats": ["The ground state's runs didn't search the filling of the open d or f shell, so a state of lower energy, perhaps with a gap, may have been missed."]}, "notes": ["VASP strained the relaxed crystal, in AM05."], "values": {"bulk_modulus_in_GPa": 195, "shear_modulus_in_GPa": 80, "Young's_modulus_in_GPa": 211}, "structure": {"origin_choice": 2, "cell": {"a": 8.136}, "sites": [["Fe", "8a", 0.125, 0.125, 0.125], ["Al", "16d", 0.5, 0.5, 0.5], ["O", "32e", 0.2646, 0.2646, 0.2646]], "relaxed_in": "AM05", "starting_structure": "a calculated one from the Materials Project"}, "notes_on_the_results": {"notes": ["Elastic constants in GPa (atoms relaxed under strains of about 2%): C₁₁ = 266, C₁₂ = 159, C₄₄ = 104.", "A polycrystal, by Hill's mean: bulk modulus 195 GPa, shear modulus 79.7 GPa, Young's modulus 211 GPa, Poisson's ratio 0.32."]}, "run_times": {"this_calculation": ["The learned potential PET-OMat, finite-difference Hessian to precondition DFT's relaxation, 3 runs (14 atoms): 10 to 15 s each on 4 vCPUs (Intel Xeon), summing to 38 s.", "VASP, AM05 relaxation in a fixed cell for the elastic constants, 3 runs (14 atoms, 10×10×10 k-mesh, spin-polarised): from 3.9 min (2 steps) to 30 min (4 steps) on 16 vCPUs (AMD EPYC), summing to 60 min.", "Together these used 16 vCPU-hours."]}}